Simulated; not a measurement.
{"subject": "Diffusion of one Cu adatom on two layers of pseudomorphic Ag on W(110)", "series": ["Adatoms on two layers of pseudomorphic Ag on W(110), in which the adatom changes", "Cu adatoms on W(110), with a pseudomorphic cap beneath them, in which the cap changes"], "substrate": "The cell has Ag₃₂W₄₈ and one adatom, in 10.95 × 10.95 Å at 109°, and is 24.4 Å high. It was cut from the bcc crystal (a = 3.162 Å in r²SCAN+rVV10), with close-packed rows along x, and its lowest 32 atoms are held. The added element's arrangement is a chosen model, begun on the sites that continue the metal's own stacking, and wasn't compared with others, such as mixed, clustered or misfitted ones. The clean slab was relaxed in each semilocal method, also from one random shake, after which it distorted by up to 0.55 Å in r²SCAN+rVV10 (which lowers the cell by 0.06 eV). Each method keeps its own lowest structure, and the others' began from r²SCAN+rVV10's. No other reconstruction was tried, whatever the real face does.", "method": {"r²SCAN+rVV10": "Plane-wave PAW in the DFT code, with a cutoff of 450 eV (the middle of a smooth one), 3 × 3 k-points centred on Γ, Gaussian smearing of 0.15 eV extrapolated to zero, and a dipole correction. Sites and saddles were run without spin, unless a test of each found a lower magnetic state. Each site and saddle is converged to 0.03 eV/Å on DFT's own forces, and each saddle's DFT curvature along its path is negative or nearly zero, unless a doubt says otherwise. Forces had an SCF tolerance of 1e-6 eV an atom, which is looser than the default. Each energy had the default, and the program's search for lower electronic states.", "PBEsol": "Converged in the same way at its own lattice constant (-0.2%), with a cutoff of 420 eV. Its points began at r²SCAN+rVV10's, and it had no search of its own for other sites or paths.", "RPBE": "Converged in the same way at its own lattice constant (+1.1%), with a cutoff of 420 eV. r²SCAN+rVV10's points didn't give its barriers, so it had a search of its own, from those paths.", "search": "The learned potential PET-MAD-S v1.6.0 and then PET-OMAD-S v1.0.0, corrected to this case's 39 r²SCAN+rVV10 points, proposed the structures. From 9 unlike places it found 1 site and traced 8 paths between sites, and 2 exchanges with one surface atom, of which DFT followed the lowest if it came within about 0.6 eV of the hops. Every energy here is DFT's, but which sites a saddle joins, and the stability of each point in other directions, rest on that corrected potential.", "left_out": "The energies have no zero-point or thermal part, and no spin–orbit coupling. The cell is neutral, and the surface has no defects but those named."}, "known_errors": ["No measurement on a strained, capped, alloyed or partly covered metal was compared. Against 87 measured barriers on flat faces, mostly of metals, r²SCAN+rVV10's median error is 26% (0.08 eV), more often too high than too low, which misses our mark of 20%. Between cases that share an adatom or a substrate and differ by over 0.1 eV, it has the right order in 169 of 186 pairs, with a mean error of 47% of the mean difference. The measurements have errors too, and those of different laboratories sometimes differ severalfold. On the 67 that all three have, the median errors are 25% in r²SCAN+rVV10, 26% in PBEsol and 19% in RPBE.", "Against 26 measured adsorption energies of metal atoms, nearly all on metals, r²SCAN+rVV10's median error is 26% (0.53 eV; always guessing the measured median gives 15%), and it binds too strongly in 21. That misses our mark of 10%.", "A harder search from other starts, begun on another potential, was made for 24 random cases of this sort. It changed none of 31 barriers by over 0.03 eV, and 2 more had a value in only one of the searches. Rearranged structures are only met by chance, and it met one over 0.1 eV below the usual search's lowest in 1 of those cases. In one its lowest site was 1.6 eV (20%) higher.", "In 15 random cases on flat metals, two more layers with a finer k-mesh and more vacuum changed barriers by a mean of 0.01 eV (2% of their mean size) and at most 0.03 eV, and adsorption energies by a mean of 0.04 eV (1% or less of their mean size) and at most 0.14 eV. In 1 case the larger cell gave no barrier. In one more the two cells' lowest sites were unlike structures, 2.8 eV apart.", "In 11 random cases on flat metals, a wider cell changed barriers by a mean of 0.01 eV (3% of their mean size) and at most 0.07 eV, and adsorption energies by a mean of 0.04 eV (1% of their mean size) and at most 0.11 eV. In one more the two cells' lowest sites were unlike structures, 1.1 eV apart."], "meanings": "An adsorption energy is from the clean slab and the free atom, and is negative where the atom binds. A barrier for hopping is the highest saddle on the lowest route that was found from the adatom's lowest site to a copy of it, less that site's energy. A structure counts as rearranged, and not as a site, if an atom of the slab has left its place, or if the adatom lies over 2 Å below where it would touch the slab from above (by covalent radii). In an exchange the adatom takes a surface atom's place, and that atom becomes the adatom. Its barrier also counts from the lowest site.", "doubts": ["Some of these results are doubtful; see the notes after them."], "energies_eV": {"barrier for hopping, in the easiest direction": {"r²SCAN+rVV10": 0.34}, "barrier for exchange with a surface atom": {"r²SCAN+rVV10": 0.778, "PBEsol": 0.854, "RPBE": 0.455}, "adsorption energy": {"r²SCAN+rVV10": -2.956, "PBEsol": -2.939, "RPBE": -2.141}}, "not_found": ["The barrier for hopping in the easiest direction isn't given in RPBE, as RPBE's lowest route slides a whole endless row of the surface, which only so small a cell allows. That route's top lies 0.18 eV above the site.", "The barrier for hopping in the easiest direction isn't given in PBEsol, as a structure that it uses has a whole endless row of the surface slid along, which only so small a cell allows.", "The adsorption energy in the rearranged structure isn't given in r²SCAN+rVV10, as a structure that it uses has a whole endless row of the surface slid along, which only so small a cell allows."], "agreement_between_methods": ["The adsorption energy spans 0.815 eV among these 3 methods, or 30% of their mean size.", "They agree on the sign of each energy that more than one of them gives."], "rates_per_second": {"about": "At 25, 100, 250 and 400 °C, for crossing one copy of that saddle from the site that its barrier counts from, by transition-state theory with no tunnelling or recrossing. Every method takes r²SCAN+rVV10's prefactors, which treat the adatom alone, on a held slab, as a quantum harmonic oscillator. The prefactors haven't been checked against measurements, and an error of 0.1 eV in a barrier changes a rate 49-fold at 25 °C and 5.6-fold at 400 °C.", "hopping, in the easiest direction": {"prefactor": "3.0e12, 2.9e12, 2.9e12, 2.9e12 (from vibrations of 3.1, 3.6 and 4.6 THz at the site, and 3.3 and 5.2 THz across the saddle)", "r²SCAN+rVV10": "5.3e6, 7.5e7, 1.6e9, 8.4e9"}, "exchange with a surface atom": {"prefactor": "3.0e12, 2.9e12, 2.9e12, 2.9e12 (assumed to be that for hopping in the easiest direction, so these rates may be tenfold off or more)", "r²SCAN+rVV10": "2.1e-1, 9.2e1, 9.4e4, 4.4e6", "PBEsol": "1.1e-2, 8.6e0, 1.7e4, 1.2e6", "RPBE": "6.0e4, 2.1e6, 1.2e8, 1.2e9", "fastest_over_slowest": "5.6e6, 2.4e5, 7.0e3, 9.7e2"}}, "routes_in_r²SCAN+rVV10": {"barrier for hopping, in the easiest direction": "Routes of this height span the whole plane. On the corrected potential one of them has 2 moves, of 2.7 and 0.0 Å, and advances by (2.7, 0.0) Å. A move of under 0.3 Å is the surface's own rearrangement, such as a dimer's flip.", "barrier for exchange with a surface atom": "On the corrected potential the Ag atom that is pushed out ends 2.7 Å from where the adatom was, along [001]."}, "sites_and_saddles_in_r²SCAN+rVV10": {"lowest site": {"place": "a long bridge (the lattice's own site)", "nearest_neighbours_A": "1 Ag at 2.54, 1 Ag at 2.55, 1 Ag at 2.60, 1 Ag at 2.61", "height_over_the_clean_slab's_outermost_atom_A": 1.73, "most_displaced_atom_of_the_slab": "Ag, by 0.45 Å", "adatom's_Bader_charge_e": 0.03, "adatom's_Hirshfeld_moment_muB": 0.0, "change_in_the_work_function_eV": 0.01, "atoms_around_the_adatom_A": "Cu 0.00 0.00 0.00; Ag -1.28 -1.34 -1.75; Ag 1.27 1.48 -1.64; Ag 1.48 -1.28 -1.70; Ag -1.48 1.42 -1.61; Ag -0.22 0.29 -4.00"}, "saddle of the hop": {"energy_over_the_lowest_site_eV": 0.34, "place": "a short bridge", "nearest_neighbours_A": "2 Ag at 2.47", "height_over_the_clean_slab's_outermost_atom_A": 1.94, "most_displaced_atom_of_the_slab": "Ag, by 0.30 Å", "adatom's_Bader_charge_e": 0.03, "adatom's_Hirshfeld_moment_muB": 0.0, "change_in_the_work_function_eV": -0.06, "adatom's_rough_share_of_the_motion_along_the_path": 0.9, "atoms_around_the_adatom_A": "Cu 0.00 0.00 0.00; Ag -0.57 1.28 -2.04; Ag 0.58 -1.35 -1.99; Ag 2.14 1.10 -1.78; Ag -2.12 -1.21 -1.77; Ag -3.32 1.26 -1.93; Ag 3.32 -1.38 -1.88"}, "saddle of the exchange": {"energy_over_the_lowest_site_eV": 0.778, "nearest_neighbours_A": "1 Ag at 2.46, 2 Ag at 2.53, 1 Ag at 2.54", "height_over_the_clean_slab's_outermost_atom_A": 1.44, "most_displaced_atom_of_the_slab": "Ag, by 2.01 Å, with its neighbours 1 Cu at 2.46, 2 Ag at 2.73, 1 Ag at 2.74 Å", "adatom's_Bader_charge_e": 0.04, "adatom's_Hirshfeld_moment_muB": 0.0, "change_in_the_work_function_eV": 0.09, "adatom's_rough_share_of_the_motion_along_the_path": 0.44, "atoms_around_the_adatom_A": "Cu 0.00 0.00 0.00; Ag -1.43 -1.99 0.20; Ag 1.17 1.71 -1.44; Ag 1.81 -0.99 -1.47; Ag -1.59 1.38 -1.41; Ag -0.11 0.38 -3.68; Ag 0.06 -3.56 -1.47; Ag -3.41 -1.09 -1.43"}, "end of the exchange": {"nearest_neighbours_A": "1 Ag at 2.52, 1 Ag at 2.56, 1 Ag at 2.64, 1 Ag at 2.65, 1 Ag at 2.68, 1 Ag at 2.69, 1 Ag at 2.71, 1 Ag at 2.76, 1 Ag at 2.94", "height_over_the_clean_slab's_outermost_atom_A": -0.27, "most_displaced_atom_of_the_slab": "Ag, by 2.20 Å, with its neighbours 1 Cu at 2.52, 2 Ag at 2.79, 1 Ag at 2.80 Å", "place": "in the place of the atom that it pushed out", "adatom's_Bader_charge_e": 0.09, "adatom's_Hirshfeld_moment_muB": 0.0, "change_in_the_work_function_eV": -0.08, "atoms_around_the_adatom_A": "Cu 0.00 0.00 0.00; Ag -0.76 -1.10 2.14; Ag 0.46 1.40 -2.09; Ag 2.62 -0.17 0.31; Ag -1.04 2.42 0.28; Ag 0.73 -2.57 0.29; Ag -2.67 -0.13 0.33; Ag -1.31 -1.20 -2.04; Ag 1.41 -1.17 -2.06; Ag 1.68 2.40 0.26; Ag -2.27 1.36 -2.04; Ag -2.01 -2.79 0.31; Ag 3.20 1.36 -2.03"}, "rearranged structure": {"energy_over_the_lowest_site_eV": 0.0, "nearest_neighbours_A": "1 Ag at 2.54, 1 Ag at 2.55, 1 Ag at 2.60, 1 Ag at 2.61", "height_over_the_clean_slab's_outermost_atom_A": 1.73, "most_displaced_atom_of_the_slab": "Ag, by 1.42 Å, with its neighbours 1 Cu at 2.61, 1 Ag at 2.74, 2 Ag at 2.76, 1 Ag at 2.78, 1 Ag at 2.83, 1 Ag at 2.93, 1 Ag at 2.97, 1 Ag at 2.98 Å", "adatom's_Bader_charge_e": 0.03, "adatom's_Hirshfeld_moment_muB": 0.0, "change_in_the_work_function_eV": 0.01, "atoms_around_the_adatom_A": "Cu 0.00 0.00 0.00; Ag 1.27 1.34 -1.75; Ag -1.27 -1.48 -1.64; Ag -1.48 1.28 -1.71; Ag 1.48 -1.42 -1.61; Ag 0.22 -0.29 -4.00"}}, "in_the_other_searches": {"RPBE": {"lowest site": {"place": "a long bridge (the lattice's own site)", "nearest_neighbours_A": "2 Ag at 2.65, 2 Ag at 2.66", "size_of_the_adatom's_moment_muB": 0.0}, "saddle of the easiest hop": {"nearest_neighbours_A": "1 Ag at 2.59, 1 Ag at 2.62, 1 Ag at 2.64", "size_of_the_adatom's_moment_muB": 0.0}}}, "clean_surface": {"work_function_eV": {"r²SCAN+rVV10": 4.32, "PBEsol": 4.43, "RPBE": 4.14}, "top_layer's_d_band_centre_from_the_Fermi_level_eV": {"r²SCAN+rVV10": {"Ag": -4.45}}}, "free_atom": {"moment_muB": {"r²SCAN+rVV10": 1.0, "PBEsol": 1.0, "RPBE": 1.0}}, "notes_on_the_results": {"doubts": ["r²SCAN+rVV10 converged on a lower minimum than the one given, which the search's last paths don't include, so it may have missed a lower site.", "The separate search in RPBE gave a lower barrier for exchange with a surface atom. Its saddle isn't quite r²SCAN+rVV10's, so the difference may be a missed path's, and not the functional's.", "At the rearranged structure an atom far from the adatom has moved by 1.2 Å, so its energy probably depends on the cell's size."]}, "run_times": ["r²SCAN+rVV10 relaxation of a bulk metal in the DFT code (1 atoms): 9 s on 8 vCPUs (AMD EPYC).", "r²SCAN+rVV10 relaxation of a clean slab (80 atoms): 688 s on 16 vCPUs (AMD EPYC).", "search for sites and paths on the learned potential PET-MAD-S v1.6.0 (81 atoms): 1,578 s on 8 vCPUs (AMD EPYC).", "r²SCAN+rVV10 single points that steer the search in the DFT code, 8 runs (81 atoms): 70 to 653 s each on 16 vCPUs (AMD EPYC, Intel Xeon).", "search for sites and paths on the learned potential PET-OMAD-S v1.0.0, corrected to the DFT points so far, 2 runs (81 atoms): 739 to 867 s each on 16 vCPUs (AMD EPYC).", "r²SCAN+rVV10 points that settle a minimum, and its search for lower states, in the DFT code, 4 runs (81 atoms): 633 to 1,183 s each on 16 vCPUs (AMD EPYC, Intel Xeon 6975P-C).", "r²SCAN+rVV10 points that settle a saddle, and its search for lower states, in the DFT code, 2 runs (81 atoms): 1,452 to 1,515 s each on 16 vCPUs (Intel Xeon).", "search for sites and paths on the learned potential PET-OMAD-S v1.0.0, corrected to the DFT points so far, 3 runs (81 atoms): 260 to 574 s each on 8 vCPUs (AMD EPYC, Intel Xeon).", "r²SCAN+rVV10 single point of a clean slab, with the search for lower states, in the DFT code (80 atoms): 602 s on 16 vCPUs (AMD EPYC).", "r²SCAN+rVV10 states of a free atom in the DFT code (1 atoms): 31 s on 8 vCPUs (AMD EPYC).", "r²SCAN+rVV10 single points for the adatom's vibrations in the DFT code, 2 runs (81 atoms): 442 to 594 s each on 16 vCPUs (Intel Xeon).", "PBEsol relaxation of a bulk metal in the DFT code (1 atoms): 8 s on 8 vCPUs (AMD EPYC).", "PBEsol relaxation of a clean slab, 2 runs (80 atoms): 49 to 289 s each on 16 vCPUs (AMD EPYC).", "PBEsol single point of a clean slab, with the search for lower states, in the DFT code (80 atoms): 658 s on 16 vCPUs (Intel Xeon).", "PBEsol states of a free atom in the DFT code (1 atoms): 11 s on 8 vCPUs (AMD EPYC).", "PBEsol points that settle a saddle, and its search for lower states, in the DFT code, 2 runs (81 atoms): 408 to 864 s each on 16 vCPUs (AMD EPYC, Intel Xeon).", "PBEsol points that settle a minimum, and its search for lower states, in the DFT code (81 atoms): 613 s on 16 vCPUs (Intel Xeon).", "RPBE relaxation of a bulk metal in the DFT code (1 atoms): 7 s on 8 vCPUs (AMD EPYC).", "RPBE relaxation of a clean slab, 2 runs (80 atoms): 112 to 458 s each on 16 vCPUs (AMD EPYC).", "RPBE single point of a clean slab, with the search for lower states, in the DFT code (80 atoms): 1,004 s on 16 vCPUs (Intel Xeon).", "RPBE states of a free atom in the DFT code (1 atoms): 11 s on 8 vCPUs (AMD EPYC).", "RPBE points that settle a saddle, and its search for lower states, in the DFT code, 5 runs (81 atoms): 178 to 605 s each on 16 vCPUs (AMD EPYC, Intel Xeon, Intel Xeon 6975P-C).", "RPBE points that settle a minimum, and its search for lower states, in the DFT code, 6 runs (81 atoms): 352 to 933 s each on 16 vCPUs (AMD EPYC, AMD EPYC 9755, AMD EPYC 9R45, Intel Xeon).", "RPBE single points that steer the search in the DFT code, 6 runs (81 atoms): 62 to 549 s each on 16 vCPUs (AMD EPYC, Intel Xeon).", "search for sites and paths on the learned potential PET-OMat-S v1.0.0, corrected to the DFT points so far, 3 runs (81 atoms): 768 to 1,447 s each on 8 vCPUs (AMD EPYC).", "search for sites and paths on the learned potential PET-OMat-S v1.0.0, corrected to the DFT points so far, 3 runs (81 atoms): 573 to 674 s each on 16 vCPUs (AMD EPYC, Intel Xeon)."]}